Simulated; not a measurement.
{"formula": "Y3ScO6", "space_group": "R-3", "property": "orbital make-up of the electronic states", "method": {"name": "r²SCAN, with Löwdin's projections of the states", "program": "our DFT code", "known_error": "In our tests on 61 crystals, our DFT code and VASP agreed within 0.05 eV on a centre and 1 point on a share nine times in ten, but another choice of orbitals often changes a share by 10 to 60% of itself, and typically moves a centre by 0.1 eV, or by 0.3 for an early metal's d and 0.7 for a metal's p."}, "notes": ["Our DFT code projects the states on free atoms' orbitals, made orthogonal by Löwdin's method, and our own script averages over energy, so counts and shares are approximate.", "A shell's centre is the mean energy of the middle 80% of its filled states, over all its element's atoms, and its marks are the means around their 10% and 90% points. Its count includes its share of the bonds, so a formally empty shell has one too.", "What a shell has below the lowest energy that is counted, as in the 2s bands of N, O and F, is left out, so its count can be short.", "Energies are from the valence-band top, and states are counted down to −12 eV. A shell may have gaps between its marks, so its centre is a mean and needn't be a level. Weight in a distant band can pull a mark far out, and the centre too.", "The shares of the highest filled and the lowest empty state are means over any states that are degenerate with them. Those within 0.3 eV can differ, since a flatter band nearby can outweigh that state.", "The rest of the states lies in shells that aren't named, such as most elements' outer s, or in no orbital, as between the atoms. At the lowest empty state it is so large that the named shells are a poor description. Most metals' empty p shells aren't projected on, so their neighbours' counts and shares take in part of that weight.", "The d shells of Y and Sc are wide enough to take in part of the neighbours' states, so their weight in the filled states can be too high.", "The remaining notes are on the crystal's structure and ground state.", "The gap in r²SCAN is typically 20 to 30% too narrow, by our tests."], "values": {"filled_shells": {"Y 4d": {"electrons_per_atom": 1.2, "centre_eV": -1.92, "lower_mark_eV": -2.8, "upper_mark_eV": -0.8}, "Sc 3d": {"electrons_per_atom": 1.2, "centre_eV": -1.95, "lower_mark_eV": -2.7, "upper_mark_eV": -1.0}, "O 2p": {"electrons_per_atom": 5.0, "centre_eV": -1.38, "lower_mark_eV": -2.6, "upper_mark_eV": -0.3}}, "shares_within_0.3_eV_of_the_valence_band_top_percent": {"O 2p": 94, "Y 4d": 2, "the rest": 3}, "shares_within_0.3_eV_of_the_conduction_band_bottom_percent": {"Y 4d": 42, "Sc 3d": 38, "O 2p": 8, "the rest": 12}, "shares_of_the_highest_filled_state_percent": {"O 2p": 95, "Y 4d": 3, "the rest": 2}, "shares_of_the_lowest_empty_state_percent": {"Sc 3d": 18, "Y 4d": 6, "O 2p": 3, "the rest": 72}}, "structure": {"cell": {"a": 9.444, "c": 10.956}, "sites": [["Y", "18f", 0.0412, 0.267, 0.2058], ["Sc", "3a", 0, 0, 0], ["Sc", "3b", 0, 0, 0.5], ["O", "18f", 0.0277, 0.1856, 0.8797], ["O", "18f", 0.0274, 0.2092, 0.4033]], "relaxed_in": "r²SCAN", "starting_structure": "a calculated one from the Materials Cloud three-dimensional crystals database, as copied in the data set Massive Atomic Diversity"}, "ground_state": {"method": "r²SCAN", "program": "our DFT code", "energy_above_hull_meV_per_atom": 0, "magnetic_order": "none"}, "run_times": {"this_property": ["Our DFT code, r²SCAN single point with density of states (20 atoms, 4×4×4 k-mesh, 9×9×9 k-mesh for the density of states): 40 s on 16 vCPUs (AMD EPYC)."]}}